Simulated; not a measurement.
{"formula": "Sc2Mg6Zr", "space_group": "P6/mmm", "property": "relaxed structure and formation energy", "method": {"name": "r²SCAN", "program": "dft", "known_error": "On alloys and other crystals with few anions or none in our tests, it missed measured formation enthalpies by 0.05 eV per atom and volumes by 1.5% on average. Its competing phases and elements may have used any of our builds. Put on one zero, their energies agreed within 0.13 meV per atom in nine of ten, but about one magnetic run in fifty ended in another state."}, "notes": ["A learned potential took the relaxation's first steps, and DFT finished it. No distortion of lower symmetry was looked for, except any that an order of spins or orbitals brings, so the crystal may be unstable against one.", "The hull is built from a list of measured and predicted phases of these elements, in the same method. Most of those were relaxed by a learned potential and then loosely by DFT, which in a few left the potential's cell as it was.", "In our tests the cohesive energies of 22 transition metals missed by 0.4 eV per atom on average, and a compound carries its elements' errors in proportion.", "The states at the Fermi level are averaged over about 0.1 eV.", "The formation energy is relative to hcp Sc (ferromagnetic in r²SCAN, unlike the real metal; the moments lower that metal by about 40 meV per Sc atom), hcp Mg and ω-Zr (lower in r²SCAN than its usual form).", "Our list of phases has no other structure of this formula, so none was compared."], "structure": {"cell": {"a": 8.715, "c": 3.138}, "sites": [["Sc", "2c", "1/3", "2/3", 0], ["Mg", "6k", 0.3323, 0, 0.5], ["Zr", "1a", 0, 0, 0]], "relaxed_in": "r²SCAN", "before_relaxation": {"source": "a calculated one from the Alexandria database", "space_group": "P6/mmm", "cell": {"a": 8.739, "c": 3.12}, "sites": [["Sc", "2c", "1/3", "2/3", 0], ["Mg", "6k", 0.3325, 0, 0.5], ["Zr", "1a", 0, 0, 0]]}}, "values": {"formation_energy_eV_per_atom": 0.023, "energy_above_hull_meV_per_atom": 62, "cohesive_energy_eV_per_atom": 2.65, "band_gap_eV": 0.0, "states_at_fermi_level_per_eV_per_atom": 0.9, "unenhanced_sommerfeld_coefficient_mJ_per_K2_per_mol_of_atoms": 2.13, "density_g_per_cm3": 2.63, "volume_Å3_per_atom": 22.93, "magnetic_order": "none", "dimensions_of_bonding": 3, "is_polar": false, "nearest_neighbours_Å": {"Mg–Mg": 2.9, "Sc–Sc": 3.14, "Zr–Zr": 3.14}, "neighbours": {"Sc": "2 Sc at 3.14 Å and 12 Mg at 3.31 Å", "Mg": "5 Mg (2 at 2.90, 1 at 2.92 and 2 at 3.14 Å), 2 Zr at 3.29 Å and 4 Sc at 3.31 Å", "Zr": "2 Zr at 3.14 Å and 12 Mg at 3.29 Å"}, "lowest_mixture_of_other_formulas": [{"formula": "ScMg2Zr", "space_group": "P4mm", "share_of_atoms": 0.444, "formation_energy_eV_per_atom": -0.057, "structure_is_from": "Alexandria"}, {"formula": "ScMg3", "space_group": "P6_3/mmc", "share_of_atoms": 0.333, "formation_energy_eV_per_atom": -0.033, "structure_is_from": "the Materials Project"}, {"formula": "ScMg7", "space_group": "I4/mmm", "share_of_atoms": 0.222, "formation_energy_eV_per_atom": -0.017, "structure_is_from": "Alexandria"}], "energy_above_that_mixture_meV_per_atom": 62}, "notes_on_the_results": {"notes": ["No lower state came from starting with parallel or opposed spins. The first, coarse run had moments, which died in the relaxation."]}, "run_times": {"relaxation_and_ground_state": ["The learned potential PET-MAD, first guess at the structure, which DFT may not use (9 atoms): 13 s on 4 vCPUs (AMD EPYC).", "r²SCAN single point, 10 runs: from 8 s (9 atoms, 176 k-points, light settings) to 26 s (18 atoms, 96 k-points, spin-polarised, light settings) on 4 vCPUs (AMD EPYC), summing to 2.7 min.", "r²SCAN single point (18 atoms, 88 k-points, spin-polarised, light settings): 18 s on 16 vCPUs (AMD EPYC).", "r²SCAN relaxation, 3 runs (9 atoms): from 11 s (576 k-points, 4 steps) to 18 s (300 k-points, spin-polarised, 5 steps) on 16 vCPUs (AMD EPYC), summing to 45 s.", "r²SCAN single point with band energies (9 atoms, 325 k-points, bands at 128 k-points): 9 s on 16 vCPUs (AMD EPYC).", "Together these used 31 vCPU-minutes."]}}